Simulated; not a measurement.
{"formula": "Nb6InGa", "space_group": "R-3", "property": "relaxed structure and formation energy", "method": {"name": "r²SCAN", "program": "dft", "known_error": "On alloys and other crystals with few anions or none in our tests, it missed measured formation enthalpies by 0.05 eV per atom and volumes by 1.5% on average. Its competing phases and elements may have used any of our builds. Put on one zero, their energies agreed within 0.13 meV per atom in nine of ten, but about one magnetic run in fifty ended in another state."}, "notes": ["A learned potential took the relaxation's first steps, and DFT finished it. No distortion of lower symmetry was looked for, except any that an order of spins or orbitals brings, so the crystal may be unstable against one.", "The hull is built from a list of measured and predicted phases of these elements, in the same method. Most of those were relaxed by a learned potential and then loosely by DFT, which in a few left the potential's cell as it was.", "In our tests the cohesive energies of 22 transition metals missed by 0.4 eV per atom on average, and a compound carries its elements' errors in proportion.", "The states at the Fermi level are averaged over about 0.1 eV.", "The formation energy is relative to bcc Nb, tetragonal In and α-Ga.", "Our list of phases has no other structure of this formula, so none was compared."], "values": {"formation_energy_eV_per_atom": -0.135, "energy_above_hull_meV_per_atom": 48, "cohesive_energy_eV_per_atom": 5.61, "band_gap_eV": 0.0, "states_at_fermi_level_per_eV_per_atom": 1.26, "unenhanced_sommerfeld_coefficient_mJ_per_K2_per_mol_of_atoms": 2.97, "density_g_per_cm3": 8.58, "volume_Å3_per_atom": 17.95, "magnetic_order": "none", "dimensions_of_bonding": 3, "is_polar": false, "nearest_neighbours_Å": {"Nb–Nb": 2.55, "Nb–Ga": 2.86, "Nb–In": 2.93}, "neighbours": {"Nb": "10 Nb (2 at 2.55 to 2.69 and 8 at 3.14 to 3.29 Å), 2 Ga at 2.86 and 2.96 Å and 2 In at 2.93 and 2.96 Å", "In": "12 Nb (6 at 2.93 and 6 at 2.96 Å) [icosahedron]", "Ga": "12 Nb (6 at 2.86 and 6 at 2.96 Å) [distorted icosahedron]"}, "lowest_mixture_of_other_formulas": [{"formula": "Nb3In", "space_group": "P4/mmm", "share_of_atoms": 0.5, "formation_energy_eV_per_atom": -0.085, "structure_is_from": "Alexandria"}, {"formula": "Nb3Ga2", "space_group": "P4/mbm", "share_of_atoms": 0.312, "formation_energy_eV_per_atom": -0.449, "structure_is_from": "the Materials Project"}, {"formula": "Nb", "share_of_atoms": 0.188}], "energy_above_that_mixture_meV_per_atom": 48}, "structure": {"cell": {"a": 7.388, "c": 9.114}, "sites": [["Nb", "18f", 0.0001, 0.2457, 0.7429], ["In", "3a", 0, 0, 0], ["Ga", "3b", 0, 0, 0.5]], "relaxed_in": "r²SCAN", "before_relaxation": {"source": "a calculated one from the Alexandria database", "space_group": "R-3", "cell": {"a": 7.473, "c": 9.082}, "sites": [["Nb", "18f", 0.0033, 0.2492, 0.7416], ["In", "3a", 0, 0, 0], ["Ga", "3b", 0, 0, 0.5]]}}, "notes_on_the_results": {"notes": ["No lower state came from starting with parallel or opposed spins."]}, "run_times": {"relaxation_and_ground_state": ["The learned potential PET-MAD, first guess at the structure, which DFT may not use (8 atoms): 9 s on 4 vCPUs (Intel Xeon).", "r²SCAN single point, 6 runs (8 atoms): from 7 s to 25 s (both of those: 250 k-points, spin-polarised, light settings) on 4 vCPUs (AMD EPYC), summing to 85 s.", "r²SCAN single point, 5 runs (spin-polarised, light settings): from 7 s (16 atoms, 5×5×5 k-mesh) to 14 s (8 atoms, 250 k-points) on 16 vCPUs (AMD EPYC), summing to 53 s.", "r²SCAN relaxation, 2 runs (8 atoms, 7 steps): 12 s (250 k-points) and 15 s (686 k-points) on 16 vCPUs (AMD EPYC).", "r²SCAN single point with band energies (8 atoms, 324 k-points, bands at 266 k-points): 10 s on 16 vCPUs (AMD EPYC).", "Together these used 30 vCPU-minutes."]}}